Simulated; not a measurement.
{"formula": "NaPbMnO4", "space_group": "Imma", "property": "relaxed structure and formation energy", "method": {"name": "r²SCAN+U (U = 1.7 eV on Mn)", "program": "dft", "known_error": "On oxides and halides with a U in our tests, it missed measured formation enthalpies by 0.03 eV per atom and volumes by 1% on average. Its competing phases and elements may have used any of our builds. Put on one zero, their energies agreed within 0.13 meV per atom in nine of ten, but about one magnetic run in fifty ended in another state."}, "notes": ["A learned potential took the relaxation's first steps, and DFT finished it. No distortion of lower symmetry was looked for, except any that an order of spins or orbitals brings, so the crystal may be unstable against one.", "The values with spin–orbit coupling rest on a further run, with no atom moved and the spins started along c. All the others leave it out. In our tests on four compounds of Pb, formation energies lay 0.12 eV per atom below measured enthalpies on average without the coupling, and 0.03 below with it.", "The hull is built from a list of measured and predicted phases of these elements, in the same method. Most of those were relaxed by a learned potential and then loosely by DFT, which in a few left the potential's cell as it was.", "The energies of the metals with a U, and of O₂, F₂ and Cl₂, each have a shift that is fitted to measured formation enthalpies.", "A label such as O1 counts that element's sites, in the structure's order.", "The formation energy is relative to bcc Na, fcc Pb, Mn's fitted energy and O₂'s fitted energy.", "Our list of phases has no other structure of this formula, so none was compared.", "In our tests on oxides, the gap in r²SCAN with a U missed measured ones by 0.5 eV on average, and was about as often too wide as too narrow.", "r²SCAN+U can choose the wrong magnetic order, or give one to a crystal that really has none."], "caution": "Some of these results are doubtful; see the notes after them.", "structure": {"cell": {"a": 5.936, "b": 6.528, "c": 9.7}, "sites": [["Na", "4e", 0, 0.25, 0.6493], ["Pb", "4a", 0, 0, 0], ["Mn", "4c", 0.25, 0.25, 0.25], ["O", "8h", 0, 0.0533, 0.2325], ["O", "8i", 0.2366, 0.25, 0.0099]], "relaxed_in": "r²SCAN+U (U = 1.7 eV on Mn)", "before_relaxation": {"source": "a calculated one from the Alexandria database", "space_group": "Imma", "cell": {"a": 6.059, "b": 6.609, "c": 9.821}, "sites": [["Na", "4e", 0, 0.25, 0.6473], ["Pb", "4a", 0, 0, 0], ["Mn", "4c", 0.25, 0.25, 0.25], ["O", "8h", 0, 0.0524, 0.2329], ["O", "8i", 0.2361, 0.25, 0.0105]]}}, "values": {"formation_energy_eV_per_atom": -1.588, "energy_above_hull_meV_per_atom": 102, "band_gap_eV": 0.83, "gap_is_direct": false, "least_direct_gap_eV": 0.95, "density_g_per_cm3": 6.17, "volume_Å3_per_atom": 13.42, "magnetic_order": "antiferromagnetic", "kind_of_order_is_decided_in_this_method": true, "net_moment_μB_per_formula_unit": 0.0, "formation_energy_with_spin_orbit_eV_per_atom": -1.554, "band_gap_with_spin_orbit_eV": 0.85, "dimensions_of_bonding": 3, "is_polar": false, "nearest_neighbours_Å": {"Mn–O": 1.97, "Pb–O": 2.16, "Na–O": 2.2}, "neighbours": {"Na": "4 O (2 at 2.20 and 2 at 2.29 Å) [NaO₄, with angles of 91, 111 and 120°]", "Pb": "6 O (4 at 2.16 and 2 at 2.28 Å) [PbO₆ octahedron, angles 81 to 99°]", "Mn": "6 O (4 at 1.97 and 2 at 2.33 Å) [MnO₆ octahedron, uneven bonds, angles 81 to 99°]", "O1": "2 Mn at 1.97 Å (98° apart), 1 Pb at 2.28 Å and 1 Na at 2.29 Å", "O2": "2 Pb at 2.16 Å, 1 Na at 2.20 Å and 1 Mn at 2.33 Å"}, "shortest_distances_of_other_pairs_Å": {"Mn–Mn": 2.97, "Pb–Pb": 3.26, "Pb–Mn": 3.28, "Na–Na": 3.55, "Na–Pb": 3.68, "Na–Mn": 3.72}, "lowest_mixture_of_other_formulas": [{"formula": "Na2Mn3O7", "space_group": "P-1", "share_of_atoms": 0.571, "formation_energy_eV_per_atom": -1.953, "structure_is_from": "the Materials Project"}, {"formula": "Pb3O4", "space_group": "P4_2/mbc", "share_of_atoms": 0.25, "formation_energy_eV_per_atom": -1.251, "structure_is_from": "the Materials Project"}, {"formula": "Na2PbO3", "space_group": "C2/c", "share_of_atoms": 0.143, "formation_energy_eV_per_atom": -1.568, "structure_is_from": "the Materials Project"}, {"formula": "PbO2", "space_group": "P4_2/mnm", "share_of_atoms": 0.036, "formation_energy_eV_per_atom": -1.063, "structure_is_from": "the Materials Project"}], "energy_above_that_mixture_meV_per_atom": 102}, "notes_on_the_results": {"notes": ["Through its 4 O, Na shares corners with 6 Pb and 6 Mn. Through its 6 O, Pb shares edges with 2 Pb and 4 Mn, and corners with 6 Na. Through its 6 O, Mn shares edges with 4 Pb and 2 Mn, and corners with 6 Na.", "Occupations of the d shells' natural orbitals, out of 1 for each spin, with U = 1.7 eV on Mn: Mn, majority 1.00, 0.99 × 2, 0.98, 0.48 and minority 0.25, 0.14, 0.08, 0.06, 0.05.", "The electrons with a U may settle in several states, and this is the lowest that a search found in this cell.", "The band gap is indirect, from the zone-boundary point k = (0.5, 0, 0.5) to Γ. The least direct gap lies at Γ. Here k is in the reciprocal axes of the conventional cell."]}, "run_times": {"relaxation_and_ground_state": ["The learned potential PET-OMat, first guess at the structure, which DFT may not use (14 atoms): 14 s on 4 vCPUs (Intel Xeon).", "r²SCAN+U single point, 11 runs (spin-polarised): from 15 s (14 atoms, 48 k-points) to 28 s (28 atoms, 36 k-points, light settings) on 4 vCPUs (Intel Xeon), summing to 3.7 min.", "r²SCAN+U single point, 8 runs (spin-polarised): from 9 s (14 atoms, 256 k-points) to 42 s (56 atoms, 32 k-points, light settings) on 16 vCPUs, summing to 3.1 min.", "r²SCAN+U search for the lowest filling of the orbitals, 2 runs (14 atoms, 16 k-points, spin-polarised, light settings): 21 to 42 s each on 4 vCPUs (Intel Xeon).", "r²SCAN+U relaxation (14 atoms, 5×5×5 k-mesh, spin-polarised, 7 steps): 23 s on 16 vCPUs (Intel Xeon).", "r²SCAN+U single point with band energies, 3 runs (14 atoms, spin-polarised): from 9 s (72 k-points, bands at 15 k-points) to 38 s (240 k-points, bands at 164 k-points) on 16 vCPUs (Intel Xeon), summing to 66 s.", "r²SCAN+U+SOC single point with band energies (14 atoms, 72 k-points, bands at 15 k-points): 23 s on 16 vCPUs (Intel Xeon).", "Together these used 1.7 vCPU-hours."]}}